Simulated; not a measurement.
{"material": "amorphous Sb₅₆Ge₈S₃₆", "nominal_atomic_percent": {"Ge": 8.0, "S": 36.0, "Sb": 56.0}, "how_its_cells_were_made": "A learned potential (a NEP) cooled 6 melts of about 100 atoms (starting temperature 1200 K) at 0.7 K/ps, under 0.3 GPa, and another, PET-MAD, annealed them. VASP, in r²SCAN+rVV10 without spin, then relaxed each glass's atoms and volume at 0 K. The melts were cooled under a load, which was chosen to bring six trial glasses near their measured densities. So fast a quench leaves more disorder than a real glass has, and the composition may really crystallise or unmix.", "cell": "Number 5 of 6. One cell's values scatter about the glass's.", "atoms_in_the_cell": {"Ge": 8, "S": 36, "Sb": 56}, "structure": {"method": "A learned potential's quench, last relaxed in r²SCAN+rVV10 by our DFT code.", "cubic_cell_side_angstrom": 14.188, "positions_angstrom": {"Ge": [[8.12, 13.58, 1.08], [11.06, 0.66, 10.61], [5.47, 10.25, 8.26], [5.74, 1.7, 6.33], [11.48, 11.62, 4.13], [3.29, 11.71, 6.39], [5.51, 6.55, 13.21], [3.05, 0.43, 14.03]], "S": [[10.15, 12.88, 0.5], [2.63, 13.48, 7.49], [3.28, 12.86, 12.76], [7.03, 12.33, 2.6], [10.26, 13.5, 4.05], [2.41, 11.59, 4.36], [8.09, 7.03, 3.68], [4.34, 2.26, 13.73], [5.16, 9.15, 2.57], [6.82, 13.52, 13.44], [2.58, 6.5, 7.01], [0.57, 3.9, 5.58], [8.88, 1.27, 10.94], [0.95, 1.19, 14.15], [5.52, 7.63, 5.77], [12.09, 2.23, 4.4], [5.49, 11.52, 6.19], [10.02, 10.6, 5.58], [13.22, 11.71, 5.61], [8.59, 1.43, 1.79], [2.29, 6.45, 3.55], [8.09, 11.05, 8.5], [8.03, 9.87, 0.25], [3.48, 6.33, 0.15], [11.89, 1.48, 12.67], [3.11, 3.46, 2.44], [3.42, 14.01, 1.97], [10.39, 13.71, 7.7], [5.68, 3.88, 7.1], [3.99, 1.15, 5.02], [2.86, 9.9, 7.67], [7.47, 1.91, 4.91], [13.63, 13.32, 9.05], [4.89, 11.77, 10.0], [2.75, 1.14, 10.36], [13.77, 13.69, 2.51]], "Sb": [[10.98, 0.54, 2.04], [10.83, 8.32, 6.23], [8.16, 12.94, 6.9], [6.21, 0.29, 8.49], [11.72, 11.79, 8.56], [6.2, 1.49, 12.31], [7.07, 4.4, 5.06], [4.77, 7.43, 9.62], [0.02, 8.96, 2.43], [0.37, 4.1, 12.12], [5.25, 4.95, 11.11], [4.31, 5.68, 2.29], [10.34, 7.87, 2.91], [7.4, 5.41, 0.68], [9.99, 6.69, 0.25], [2.63, 12.78, 10.07], [13.64, 1.02, 7.46], [6.89, 9.12, 4.34], [14.13, 10.77, 11.54], [1.83, 10.86, 1.16], [11.2, 4.12, 0.79], [8.37, 3.32, 13.1], [12.85, 5.57, 7.78], [11.69, 3.98, 12.07], [2.88, 4.71, 5.28], [8.04, 12.12, 10.83], [8.09, 9.36, 12.0], [0.18, 2.6, 3.45], [3.15, 8.37, 5.53], [9.79, 2.36, 7.14], [12.06, 6.95, 10.34], [13.72, 8.04, 6.47], [0.21, 1.22, 11.79], [5.86, 10.9, 0.92], [9.48, 5.15, 6.52], [5.23, 8.98, 12.05], [10.63, 4.18, 3.88], [10.91, 12.24, 11.28], [1.84, 9.13, 13.01], [13.81, 7.62, 14.05], [12.63, 6.2, 3.82], [13.89, 4.85, 1.54], [8.0, 5.7, 11.31], [10.02, 8.54, 9.09], [1.97, 7.06, 10.61], [2.09, 2.17, 8.16], [13.64, 12.27, 0.38], [11.91, 9.39, 12.68], [11.9, 2.76, 9.03], [0.63, 13.32, 4.74], [4.84, 1.68, 2.73], [7.89, 6.71, 8.61], [14.16, 8.69, 9.38], [11.82, 10.4, 1.66], [7.77, 2.63, 9.15], [0.94, 4.64, 9.36]]}}, "density": {"method": "The volume that VASP's r²SCAN+rVV10 gave after the learned potential's quench.", "known_error": "It was about 4% under the measured density in 32 chalcogenide glasses and films.", "g_per_cm3": 4.97}, "thermal_conductivity": {"method": "Calculated by the harmonic theory of Allen and Feldman, in r²SCAN+rVV10 without spin, by our plane-wave PAW DFT code. That relaxed the cell's atoms again at its volume, to 0.003 eV/Å, and found its force constants by perturbation theory, at 300 eV and Γ. They were interpolated to 4×4×4 wavevectors. The long-ranged forces of the Born charges are left out in this cell, where the filled and empty levels at that k-point, which may be a defect's, lie within 0.5 eV, and the levels there are smeared by 0.05 eV. A mode's diffusivity sums its couplings to the others by the heat flux, and we gave that sum's delta function a Gaussian's standard deviation of 0.42 meV, which is four spacings of the lower half of the modes. The modes have Bose–Einstein statistics, and the structure is frozen at every temperature. Anharmonicity, the long free paths of sound waves, any electrons' heat and a film's interfaces are left out.", "known_error": "It usually reads low, and it failed its check on changes. For about 35 chalcogenide glasses and films at room temperature, it gave a median of about 0.75 of the measured value, and 0.6 to 1.15 for eight in ten. Most bulk selenides read about 0.7, as did Ge₂Sb₂Te₅, the best-measured film, while one laboratory's films and two Te-rich glasses mostly read high. It followed the changes among bulk Ge–Ga–Se glasses, but among like tellurides it did worse than assuming none. Other temperatures are unchecked, and many such glasses soften or crystallise below 600 K.", "at_300_k_w_per_m_k": 0.17, "along_x_y_and_z_at_300_k_w_per_m_k": [0.16, 0.161, 0.189], "by_temperature_w_per_m_k": {"100 K": 0.152, "150 K": 0.162, "200 K": 0.166, "250 K": 0.169, "300 K": 0.17, "400 K": 0.172, "500 K": 0.172, "600 K": 0.173}}, "run_times": ["r²SCAN+rVV10 relaxation, perturbation theory and Allen–Feldman sums in our DFT code (100 atoms): 537 s on 16 vCPUs (AMD EPYC)."]}